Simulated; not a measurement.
{"what": "The passage of one Sr atom through monolayer 1T-TiS₂ with no defect.", "series": ["Metals through monolayer 1T-TiS₂ with no defect (the metal changes)", "Sr through openings in monolayer 1T-TiS₂ (the opening changes)", "Sr through sheets with no defect (the sheet changes)"], "method": "Plane-wave PAW DFT in our DFT code, with a smooth cutoff about 360 eV, Gaussian smearing of 0.05 eV, a dipole correction and a search for lower electronic states at each minimum and top. Structures, and every value that names no other method, are from r²SCAN+rVV10 on a shifted 2×2 k-mesh, at its own lattice constant. The values of HSE06+rVV10, rev-vdW-DF2, RPBE are single points at those structures, and not their own minima or saddles. HSE06's rVV10 has our DFT code's own fitted damping. RPBE has no dispersion. Each value under energies includes the change that r²SCAN+rVV10 gave on a shifted 4×4 k-mesh. The periodic cell is neutral, with one guest, and the sheet free-standing, with no substrate, metal film or field. Energies are static, with no zero-point or thermal terms, and with collinear spin and no spin–orbit coupling.", "search": "The learned potential PET-MAD-S 1.6 proposed the structures: it dropped the atom on up to ten spots of each face (or of one, where they're alike) and put it at 16 random places in the sheet, all within 2.3 Å of the cell's middle, and relaxed 1 way through, of which 1 had its minima relaxed in DFT. The minima and tops given here were then relaxed in r²SCAN+rVV10, with every atom free and the cell fixed, the tops by a climbing elastic band. The atom was also dropped on any of the usual sites that those lacked in r²SCAN+rVV10 itself. The path is the lowest over all those hops, which may be joined through copies by symmetry. Hops that looked far lower than the highest weren't climbed. No path was tried on which the atom stays behind in place of one of the sheet's, so a lower route may exist. The landings and the path were chosen on the coarser k-mesh. In choosing the deepest minimum, one more within 0.15 eV of the lowest was also compared on the finer one.", "lab_check": "The barriers are unchecked, as we found no measured one for a metal's passage through a known opening. Against related measurements, mostly on supported sheets or bulk crystals, r²SCAN+rVV10 missed two of our marks. Taking a top under the free atom's energy plus 0.3 eV as passable, it gave 4 of 5 reported outcomes (3 of them inferred with DFT's help), but not the only one that was blocked, Au at bilayer silica. For K on graphene it gave a binding 46% (0.46 eV) stronger, and a height just over 7% lower, than those on graphite, against marks of 25% and 7%. It met our marks on 6 bond lengths in graphene's holes (1.2% off on average; 4 are EXAFS fits of N-doped carbon powders) and on adatoms' sites and magnetism (5 of 6 right, but not Co's site).", "known_errors": "The search can miss a lower path or minimum. A second one, with other random starts and twice the effort, moved 5 of 58 random cases' barriers by over 0.1 eV: one down by 0.4 eV (53%), and four up by 8 to 14%. Another learned potential led DFT to a barrier over 0.1 eV lower in 2 of 27 (by 4 to 5%), and to such a deeper minimum in 1 of 28 (by 7% of its binding). Cells about twice as large moved 10 barriers by 0.05 eV on average (1.5% of their mean, but 45% of the smallest), and their binding energies by up to 7%, though the cases that depend most on the k-mesh weren't among them. In 4 cases VASP, on the same structures, differed by up to 0.02 eV in the barrier (at most 8%) and up to 0.13 eV in the binding energy (29% of that one).", "definitions": "A minimum counts if the guest has pulled none of the sheet's atoms from its place, or else only where no other was found. A landing is the lowest such one that an atom dropped from that side relaxed into, which can lie within the sheet, or at which the proposed paths stopped at over 1.9 Å from the middle on that side, if the way from there has the same top. A barrier is the path's top over that landing, so it leaves out the energy to get away again afterwards. The binding energy is the free atom's and the empty sheet's, less that of the deepest minimum that counts, which needn't lie on the path. A height is over the sheet's middle plane, as that lies about the atom. The solid metal is fcc Sr.", "empty_sheet": {"cell": "Ti16S32", "unstrained_lattice_constant_A": 3.411, "faces_are_alike": true, "widest_straight_channel_radius_to_the_nuclei_A": 1.14, "cell_moment_muB": {"r²SCAN+rVV10": 0.0, "HSE06+rVV10": 0.0, "rev-vdW-DF2": 0.0, "RPBE": 0.0}, "work_function_of_the_upper_face_eV": 5.98}, "free_atom_moment_muB": {"r²SCAN+rVV10": 0.0, "HSE06+rVV10": 0.0, "rev-vdW-DF2": 0.0, "RPBE": 0.0}, "energies": {"barrier_from_above_eV": {"r²SCAN+rVV10": 5.24, "HSE06+rVV10": 4.92, "rev-vdW-DF2": 4.97, "RPBE": 4.54}, "binding_energy_eV": {"r²SCAN+rVV10": 4.99, "HSE06+rVV10": 4.42, "rev-vdW-DF2": 4.51, "RPBE": 4.03}, "top_over_the_free_atom_eV": {"r²SCAN+rVV10": 0.25, "HSE06+rVV10": 0.5, "rev-vdW-DF2": 0.46, "RPBE": 0.51}, "deepest_minimum_over_the_solid_metal_eV": {"r²SCAN+rVV10": -3.01}, "top_over_the_solid_metal_eV": {"r²SCAN+rVV10": 2.23}}, "agreement": {"barrier_from_above": "The 4 functionals span 0.70 eV (13% of r²SCAN+rVV10's value), and agree on the sign.", "binding_energy": "The 4 functionals span 0.96 eV (19% of r²SCAN+rVV10's value), and agree on the sign.", "top_over_the_free_atom": "The 4 functionals span 0.26 eV (104% of r²SCAN+rVV10's value), and agree on the sign."}, "rates": {"about": "log₁₀ of the passages a second of an atom at the upper landing, by Arrhenius's law with an assumed, and not calculated, attempt frequency of 10¹³ per second. It leaves out getting away on the far side, and the atom's leaving by easier ways.", "at_100_C": {"r²SCAN+rVV10": -57.8, "HSE06+rVV10": -53.4, "rev-vdW-DF2": -54.1, "RPBE": -48.3, "spread_in_decades": 9.5}, "at_400_C": {"r²SCAN+rVV10": -26.2, "HSE06+rVV10": -23.8, "rev-vdW-DF2": -24.2, "RPBE": -21.0, "spread_in_decades": 5.2}}, "landing_from_above": {"height_A": 3.25, "nearest_neighbours_A": {"S": [2.73, 2.73, 2.73]}, "guest_hirshfeld_moment_muB": 0.0, "guest_bader_charge_e": 1.57, "largest_move_of_a_sheet_atom_A": 0.12, "cell_moment_muB": {"r²SCAN+rVV10": 0.96, "HSE06+rVV10": 1.0, "rev-vdW-DF2": 0.0, "RPBE": 0.64}, "about_the_moments": "On the finer k-mesh r²SCAN+rVV10 gives the cell 0.0 μB, so these moments, and the splitting of any levels, come partly from the coarser one.", "work_function_of_the_upper_face_eV": 3.92}, "top_of_the_path": {"height_A": -0.09, "nearest_neighbours_A": {"S": [2.7, 2.83, 2.86, 2.95, 3.01, 3.03], "Ti": [2.72, 3.05, 3.25, 3.65]}, "guest_hirshfeld_moment_muB": 0.0, "guest_bader_charge_e": 1.43, "sheet_bonds_opened": ["S–Ti from 2.45 to 5.12 Å", "S–Ti from 2.45 to 5.23 Å", "S–Ti from 2.39 to 4.43 Å", "S–Ti from 2.39 to 3.98 Å"], "largest_move_of_a_sheet_atom_A": 1.76, "cell_moment_muB": {"r²SCAN+rVV10": 0.0, "HSE06+rVV10": 0.0, "rev-vdW-DF2": 0.04, "RPBE": 0.02}, "work_function_of_the_upper_face_eV": 5.71, "energy_of_bending_the_sheet_alone_eV": 5.45}, "path": {"about": "From above to below, in r²SCAN+rVV10, without the finer mesh. Energies count from the landing from above, and the images' include the smearing's entropy.", "steps": [{"minimum_eV": 0.0, "height_A": 3.25, "nearest_neighbours_A": {"S": [2.73, 2.73, 2.73]}}, {"hop": "not climbed, as it looked far lower than the highest"}, {"minimum_eV": 0.12, "height_A": 3.39, "nearest_neighbours_A": {"S": [2.76, 2.76, 2.76], "Ti": [3.48]}}, {"hop": "climbed", "top_eV": 5.21, "images_height_A": [3.39, 3.5, 3.35, 1.72, -0.09, -2.83, -3.37, -3.38, -3.25], "images_eV": [0.12, 1.34, 2.76, 4.74, 5.23, 3.85, 2.1, 0.26, 0.0], "images_cell_moment_muB": [0.9, 1.8, 2.0, 2.0, 2.0, 2.0, 1.9, 0.9, 1.0]}, {"minimum_eV": 0.0, "height_A": -3.25, "nearest_neighbours_A": {"S": [2.73, 2.73, 2.73]}}]}, "structures": {"about": "Cartesian positions in Å, from r²SCAN+rVV10, of the guest and of 24 of the sheet's atoms about its way.", "cell": [[13.645, 0.0, 0.0], [-6.822, 11.817, 0.0], [0.0, 0.0, 17.0]], "empty": ["Ti -0.84 1.50 0.00", "S 0.86 0.50 1.41", "S -0.86 -0.50 -1.41", "S -0.86 3.44 1.41", "S -2.55 2.47 -1.41", "Ti 2.57 -4.41 0.00", "Ti 0.84 -1.50 0.00", "S 2.55 -2.47 1.41", "S 0.86 -3.44 -1.41", "Ti 2.54 1.45 0.00", "S 4.26 0.49 1.41", "S 2.56 -0.49 -1.41", "Ti 0.87 4.46 0.00", "S 2.56 3.45 1.41", "S 0.85 2.45 -1.41", "Ti 4.28 -1.45 0.00", "S 4.27 2.47 -1.41", "Ti -4.28 1.45 0.00", "S -2.56 0.49 1.41", "S -4.26 -0.49 -1.41", "Ti -0.87 -4.46 0.00", "Ti -2.54 -1.45 0.00", "S -0.85 -2.45 1.41", "S -2.56 -3.45 -1.41"], "landing_from_above": ["Sr -0.85 -0.49 3.24", "Ti -0.85 1.54 -0.07", "S 0.90 0.52 1.41", "S -0.85 -0.50 -1.39", "S -0.85 3.44 1.41", "S -2.57 2.47 -1.41", "Ti 2.57 -4.44 0.00", "Ti 0.90 -1.51 -0.07", "S 2.55 -2.46 1.42", "S 0.86 -3.46 -1.41", "Ti 2.63 1.52 -0.03", "S 4.26 0.50 1.42", "S 2.58 -0.49 -1.41", "Ti 0.86 4.45 0.00", "S 2.56 3.45 1.42", "S 0.87 2.47 -1.41", "Ti 4.28 -1.48 0.00", "S 4.29 2.47 -1.42", "Ti -4.34 1.52 -0.03", "S -2.60 0.52 1.40", "S -4.27 -0.49 -1.41", "Ti -0.85 -4.52 -0.03", "Ti -2.61 -1.50 -0.08", "S -0.85 -2.52 1.41", "S -2.55 -3.46 -1.41"], "top_of_the_path": ["Sr 0.51 -0.02 -0.18", "Ti -0.90 2.16 1.41", "S 0.90 1.04 2.44", "S -0.88 -1.08 -2.55", "S -0.97 4.19 2.27", "S -2.17 2.37 -0.66", "Ti 2.59 -4.69 -0.34", "Ti 0.87 -2.35 -1.54", "S 2.21 -2.42 0.56", "S 0.92 -4.39 -2.28", "Ti 2.61 2.06 1.15", "S 4.14 0.23 1.37", "S 2.58 -0.82 -2.21", "Ti 0.85 4.85 0.57", "S 2.74 4.05 2.13", "S 0.84 2.65 -0.34", "Ti 4.09 -1.52 -0.58", "S 3.91 2.42 -0.89", "Ti -4.05 1.45 0.46", "S -2.56 0.63 2.01", "S -4.19 -0.23 -1.45", "Ti -0.87 -4.80 -0.44", "Ti -2.50 -1.87 -1.09", "S -0.77 -2.48 0.36", "S -2.75 -3.93 -1.97"]}, "run_times": ["relaxation with r²SCAN+rVV10 in our DFT code (3 atoms): 6 s on 8 vCPUs (AMD EPYC).", "starting structures, relaxed by the learned potential PET-MAD-S 1.6 (48 atoms): 31 s on 4 vCPUs (AMD EPYC).", "r²SCAN+rVV10 relaxations in our DFT code, with searches for lower electronic states, 7 runs (48 to 49 atoms): 81 to 568 s each on 16 vCPUs (AMD EPYC, Intel Xeon).", "a search for resting places and paths, by the learned potential PET-MAD-S 1.6 (49 atoms): 326 s on 8 vCPUs (Intel Xeon).", "r²SCAN+rVV10 climbing elastic band in our DFT code, with a search for lower electronic states at its top (49 atoms): 872 s on 16 vCPUs (AMD EPYC).", "single points in our DFT code, with searches for lower electronic states, by r²SCAN+rVV10, rev-vdW-DF2, RPBE, 5 runs (1 to 49 atoms): 43 to 1,086 s each on 16 vCPUs (AMD EPYC, Intel Xeon, Intel Xeon 6975P-C).", "HSE06+rVV10 single point in our DFT code, started from r²SCAN+rVV10's, with searches for lower electronic states, 3 runs (1 to 49 atoms): 19 to 69 s each on one H100.", "single points in our DFT code, with searches for lower electronic states, by r²SCAN+rVV10 (48 atoms): 167 s on 16 vCPUs (Intel Xeon).", "HSE06+rVV10 single point in our DFT code, started from r²SCAN+rVV10's, with searches for lower electronic states (48 atoms): 27 s on one H200.", "r²SCAN+rVV10 relaxation of the solid metal in our DFT code (1 atoms): 51 s on 8 vCPUs (AMD EPYC)."]}